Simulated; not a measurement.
{"formula": "TlCr2Se4", "space_group": "P2/m", "property": "magnetic ground state among collinear orders", "method": {"name": "r²SCAN+rVV10", "program": "dft", "known_error": "On metals of V to Ni other than oxides and halides in our tests, it told rightly whether a magnet has a net moment or is an antiferromagnet in 82 of 96, made strong magnets' net moments 14% too large on average, and gave moments to 13 of 22 that have no magnetic order. Its competing phases and elements may have used any of our builds. Put on one zero, their energies agreed within 0.13 meV per atom in nine of ten, but about one magnetic run in fifty ended in another state."}, "notes": ["The moments are spins alone, and a site's is that within a sphere whose radius is about 0.4 of its atom's shortest bond.", "A label such as Cr1 counts that element's sites, in the structure's order.", "The values with spin–orbit coupling rest on a further run, with no atom moved and the spins started along c. All the others leave it out.", "The polarisation is averaged over about 0.1 eV.", "Moments that are too large can reverse the polarisation's sign, as they do in iron.", "In our tests, without rVV10, r²SCAN made most magnetic metals' net moments too large, a few by over half. A weak moment can be several times too large, and even a large one may not be real.", "Without a U, r²SCAN+rVV10 can turn an insulating sulfide or selenide with moments into a metal, as r²SCAN did GaV₄S₈ in our tests, though most such metals had no gap in HSE06 either."], "caution": "Some of these results are doubtful; see the notes after them.", "structure": {"cell": {"a": 6.182, "b": 3.627, "c": 7.733, "beta": 90.51}, "sites": [["Tl", "1a", 0, 0, 0], ["Cr", "1c", 0, 0, 0.5], ["Cr", "1h", 0.5, 0.5, 0.5], ["Se", "2m", 0.3342, 0, 0.3161], ["Se", "2n", 0.1674, 0.5, 0.6834]], "relaxed_in": "r²SCAN+rVV10", "starting_structure": "a calculated one, made by putting other elements into a structure from the Materials Project or the Crystallography Open Database and relaxing it with the learned potential PET-OMat"}, "values": {"magnetic_order": "ferromagnetic", "kind_of_order_is_decided_in_this_method": true, "net_moment_μB_per_formula_unit": 5.22, "magnetisation_T": 0.35, "site_moments_μB": {"Cr1": 2.83, "Cr2": 2.82, "Se1": -0.19, "Se2": -0.17}, "spin_polarisation_at_fermi_level_percent": 42, "with_spin_orbit": {"sizes_of_spin_moments_μB": {"Cr": 2.82, "Se": 0.18}, "net_spin_moment_μB_per_formula_unit": 5.22}, "without_it_on_the_same_k_points": {"sizes_of_spin_moments_μB": {"Cr": 2.82, "Se": 0.18}, "net_spin_moment_μB_per_formula_unit": 5.21}, "list_of_orders": [{"order": "parallel spins", "energy_meV_per_magnetic_atom": 0}, {"order": "spins opposed in none of the Cr1–Cr2 pairs at 3.58 Å, none of the Cr2–Cr2 pairs at 3.63 Å and all of the Cr1–Cr1 pairs at 7.73 Å", "energy_meV_per_magnetic_atom": 10.3}, {"order": "spins opposed in half of the Cr1–Cr2 pairs at 3.58 Å, none of the Cr2–Cr2 pairs at 3.63 Å and none of the Cr1–Cr1 pairs at 7.73 Å", "energy_meV_per_magnetic_atom": 41}, {"order": "spins opposed in all of the Cr1–Cr2 pairs at 3.58 Å, none of the Cr2–Cr2 pairs at 3.63 Å and none of the Cr1–Cr1 pairs at 7.73 Å", "energy_meV_per_magnetic_atom": 64}]}, "ground_state": {"method": "r²SCAN+rVV10", "program": "dft", "energy_above_hull_meV_per_atom": 33}, "notes_on_the_results": {"notes": ["By their coarse meshes of k-points, the list's energies can be several meV off.", "This is the lowest state found from 13 collinear starts. The list's distances and energies, per Cr, are from rougher runs with fewer k-points, on the structure relaxed from parallel spins. With the two compared states relaxed and with the full k-points, the best other state lies 11.3 meV per Cr higher. The list leaves out further states, from +42 up."]}}